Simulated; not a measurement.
{"formula": "LiBa3Pu2O9", "space_group": "Cm", "property": "refractive index and optical absorption", "method": {"name": "r²SCAN by independent particles, moved to HSE06's gap, without excitons, local fields, phonons or spin–orbit coupling", "program": "dft", "known_error": "We have no test on magnets, and in our tests on 54 other crystals with direct gaps over 1.2 eV, it missed the refractive index measured below the gap by 3% on average."}, "notes": ["Spin–orbit coupling, which is left out, splits a partly filled f shell, and may change the gap and this spectrum markedly.", "The onsets share the error of HSE06's gap. We have no test on such magnets, and in our tests on four magnetic dioxides of actinides HSE06 missed the measured gap by 0.3 eV on average.", "Coordinates of k are in the reciprocal axes of the conventional cell.", "The remaining notes are on the crystal's structure and ground state.", "A partly filled 5f shell has several states in r²SCAN, and a calculation can end in one that is up to 0.1 eV per atom above the lowest, with another gap and another ranking of the magnetic orders. An order of the 5f electrons can distort a crystal far more here than it really does: in our tests it strained a cubic one by 3.5%.", "r²SCAN puts the filled 5f levels of plutonium too high and the empty ones too low, so the real gap may be much wider than r²SCAN's, as it was by 1.5 to 2 eV in our tests of three dioxides.", "r²SCAN can choose the wrong magnetic order, or give one to a crystal that really has none."], "caution": "Some of these results are doubtful; see the notes after them.", "structure": {"cell": {"a": 10.408, "b": 5.998, "c": 7.43, "beta": 90.19}, "sites": [["Li", "2a", 0, 0, 0], ["Ba", "2a", 0.0026, 0, 0.4784], ["Ba", "2a", 0.3317, 0, 0.1288], ["Ba", "2a", 0.6655, 0, 0.8349], ["Pu", "2a", 0.3349, 0, 0.6524], ["Pu", "2a", 0.6677, 0, 0.3072], ["O", "2a", 0.1662, 0, 0.7936], ["O", "2a", 0.5137, 0, 0.504], ["O", "2a", 0.8222, 0, 0.1427], ["O", "4b", 0.0798, 0.2551, 0.1593], ["O", "4b", 0.2653, 0.244, 0.4774], ["O", "4b", 0.4049, 0.236, 0.8109]], "relaxed_in": "r²SCAN", "starting_structure": "a calculated one from the Alexandria database"}, "values": {"refractive_index_at_long_wavelengths": 2.1, "electronic_permittivity": 4.4, "refractive_index_at_589_nm": 2.17, "refractive_index_at_589_nm_by_polarisation": {"at 18° from a": 2.16, "along b": 2.16, "at 18° from c": 2.21}, "birefringence_at_long_wavelengths": 0.047, "birefringence_at_589_nm": 0.051, "abbe_number": null, "onset_of_direct_absorption_at_1_per_μm_eV": 2.76, "onset_above_band_gap_eV": 0.26, "onset_of_direct_absorption_at_10_per_μm_eV": 4.34, "direct_absorption_at_589_nm_per_μm": 0, "efficiency_of_an_ideal_solar_cell_0.5_μm_thick_by_direct_absorption_percent": 5.7}, "ground_state": {"method": "r²SCAN", "program": "dft", "energy_above_hull_meV_per_atom": 38, "magnetic_order": "ferrimagnetic"}, "notes_on_the_results": {"notes": ["Every transition is moved up by 1.87 eV, which makes the least direct gap 2.76 eV, as in HSE06. The band gap in HSE06 is 2.51 eV, and without a phonon or the flip of a spin nothing is absorbed between the two.", "The transition across r²SCAN's least direct gap, at a point near k = (0, 0.4, 0), is forbidden or nearly so: its Kane energy 2|p|²/m is under 0.01 eV. No transition at that point up to 3.0 eV higher has a mean Kane energy of 1 eV.", "Some polarisation reaches 1 per μm at 2.76 eV, and at 3.14 eV all of them do, a spread of 0.37 eV. The first polarisation lies at 3° from a and the last along c, 89° apart. In between, the strongest absorption falls back to 0.59 per μm, at 2.94 eV.", "Up to 10 eV, the mean ε₂, smoothed by 0.1 eV, has peaks of 3.7 at 5.3 eV, 4.1 at 6.7 eV and 5.0 at 8.0 eV.", "The mean index rises by 0.0742 from 656 to 486 nm, for an Abbe number of 15.8, which doesn't count, since with the flip of a spin the crystal could absorb some of that light across its band gap.", "Sunlight (AM1.5G) offers 6.1 mA/cm² above the band gap of 2.51 eV, of which a film 500 nm thick on a mirror, with no reflection at its front, absorbs 2.8 by direct transitions. With only the radiative loss of a perfect absorber with that gap, a film's efficiency would be 5.7%. That is as uncertain as the absorption near the edge.", "The shift exceeds the gap that it corrects, so the strength of the absorption near the edge is uncertain. Where that absorption is strong, the index is uncertain too, even at long wavelengths. In a magnet one shift for all transitions is crude, and those within an ion's own shell, which colour many such crystals, are missing. With Pu, spin–orbit coupling could lower the edge by anything from almost nothing to about 1.2 eV, and no value from this spectrum is corrected for that. If p, d or f levels of Pu form a band edge, spin–orbit coupling mixes them, which can brighten a weak or forbidden transition, though not one that parity forbids, and can shrink the spread between polarisations. r²SCAN misplaces the f levels of Pu, so the transitions from or to them are unreliable.", "The remaining notes are on the crystal's structure and ground state.", "The crystal's relaxation began in space group P-3m1 with 15 atoms in the primitive cell, and didn't keep that symmetry.", "The ground state's moments on plutonium are the spins alone, without the orbital moments that spin–orbit coupling brings. The real moments on plutonium, and their order, may be quite different, or they may vanish."]}, "run_times": {"this_property": ["HSE06 single point with band energies, 2 runs (15 atoms, 36 k-points, bands at 4 k-points, spin-polarised): 4.9 to 14 min each on 16 vCPUs (Intel Xeon).", "PBEsol+U single point, 2 runs (15 atoms, 16 k-points, spin-polarised): 25 to 44 s each on 4 vCPUs (Intel Xeon).", "PBEsol+U search for the lowest filling of the orbitals (15 atoms, 16 k-points, spin-polarised, light settings): 2.7 min on 4 vCPUs (Intel Xeon).", "r²SCAN single point with independent-particle optics, 2 runs (15 atoms, 160 k-points, spin-polarised): 2.4 min (1 k-point for the optics, 60 empty bands) and 20 min (88 empty bands, k·p interpolation between the k-points) on 16 vCPUs (Intel Xeon).", "Together these used 11 vCPU-hours."]}}